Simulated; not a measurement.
{"material": "amorphous Ti₈₀Nb₂₀ oxide", "nominal_atomic_percent": {"Nb": 6.45, "O": 67.74, "Ti": 25.81}, "how_its_cells_were_made": "The learned potential PET-MAD-S 1.6 cooled 6 melts of about 98 atoms (starting temperature 2800 to 3300 K) at 62 to 73 K/ps, with its pressure corrected to DFT's, to 45% of their starting temperature, and then to 300 K in a few ps. VASP, in r²SCAN+rVV10 without spin, then relaxed each glass's atoms and volume at 0 K. Springs kept the hot anions from pairing. So fast a quench leaves more disorder than a real glass has, and the composition may really crystallise or unmix.", "cells": 5, "density": {"method": "The volume that VASP's r²SCAN+rVV10 gave after the learned potential's quench.", "known_error": "It was 4% from the measured density (root mean square) in 45 oxide glasses and dense films.", "g_per_cm3": 4.11}, "thermal_conductivity": {"method": "Calculated by the harmonic theory of Allen and Feldman, in r²SCAN+rVV10 without spin, by our plane-wave PAW DFT code. That relaxed each cell's atoms again at its volume, to 0.003 eV/Å, and found its force constants by perturbation theory, at 500 eV and Γ. They were interpolated to 4×4×4 wavevectors, with the long-ranged forces of the Born charges. A mode's diffusivity sums its couplings to the others by the heat flux, and we gave that sum's delta function a Gaussian's standard deviation of 1.1 to 1.3 meV, which is four spacings of the lower half of the modes. The modes have Bose–Einstein statistics, and the structure is frozen at every temperature. Anharmonicity, the long free paths of sound waves, any electrons' heat and a film's interfaces are left out.", "known_error": "It usually reads low, and it failed its check on films. For about 55 bulk oxide glasses at room temperature, it gave a median 0.8 of the measured value, and 0.65 to 1.1 for eight in ten. About a quarter of those were measured as diffusivities, which we multiplied by our own heat capacities. For 19 oxide and nitride films the median was 0.8 too, but that range was 0.5 to 1.6, and it predicted the changes between one laboratory's films no better than assuming none. In–Zn and In–Ga–Zn oxides read 0.45 to 0.75, and no oxide of Hf or Zr could be checked. Other temperatures are nearly unchecked, and the cold values can be much lower still, as Si₃N₄'s was at 100 K.", "numerical_tests": "In tests on three to fourteen oxide cells each, other k-points, a higher cutoff or HSE06 moved the value at 300 K by under 2%. Twice the atoms moved Al₂O₃'s by 2%, and SiO₂'s by −1 ± 8%. VASP's force constants, with our own sum, agreed within 3% in two cells.", "cautions": ["Some of these results are doubtful; see the notes after them."], "at_300_k_w_per_m_k": 1.14, "its_standard_error_over_the_cells": 0.03, "by_cell_at_300_k_w_per_m_k": {"1": 1.09, "2": 1.23, "3": 1.06, "4": 1.17, "5": 1.13}, "thermal_diffusivity_at_300_k_mm2_per_s": 0.443, "by_temperature_w_per_m_k": {"100 K": 0.513, "150 K": 0.75, "200 K": 0.922, "250 K": 1.05, "300 K": 1.14, "400 K": 1.25, "500 K": 1.31, "600 K": 1.35}, "notes_on_the_results": {"cautions": ["In cell 4, some interpolated modes away from Γ are imaginary, and are left out."]}}, "minimum_thermal_conductivity": {"method": "Cahill and Pohl's formula, for comparison, with the speeds of sound from Voigt's averages of VASP's r²SCAN+rVV10 elastic constants. For those a learned potential proposed how the ions follow a strain.", "known_error": "For about 75 oxides and nitrides, the value at 300 K was a median 1.0 times the measured one, and 0.7 to 1.6 for eight in ten. Such cells' Young's moduli average about a fifth under the measured ones, so the speeds are probably a tenth low.", "longitudinal_and_transverse_speeds_km_per_s": [5.96, 3.23], "at_300_k_w_per_m_k": 1.1, "at_high_temperature_w_per_m_k": 1.3}, "thermodynamics": {"method": "Our harmonic sums over the same r²SCAN+rVV10 modes of our DFT code, at constant volume.", "known_error": "They weren't checked against measurements. They leave out anharmonicity, expansion, the glass transition and the configurational entropy.", "heat_capacity_j_per_g_k": {"100 K": 0.228, "150 K": 0.368, "200 K": 0.478, "250 K": 0.562, "300 K": 0.624, "400 K": 0.704, "500 K": 0.75, "600 K": 0.778}, "vibrational_entropy_at_300_k_j_per_k_and_mole_of_atoms": 17.5, "zero_point_energy_mev_per_atom": 73.9}, "vibrations": {"method": "Our sums over the same harmonic r²SCAN+rVV10 modes and Allen–Feldman diffusivities of our DFT code, with the cells pooled. A participation ratio is 1 where all atoms share a mode's energy equally.", "known_error": "They weren't checked against measurements. In four cells of various glasses, VASP's wavenumbers agreed within about 5 cm⁻¹ (root mean square). So small a cell describes the lowest band poorly, and overstates a localised mode's participation ratio.", "columns": ["per cent of the modes", "their mean diffusivity in mm²/s", "per cent of the conductivity at 300 K", "their mean participation ratio at Γ", "per cent of the infrared intensity at Γ, by the Born charges of every cell"], "by_wavenumber_per_cm": {"0 to 100": [5.3, 0.831, 13.6, 0.34, 1.0], "100 to 200": [15.9, 0.534, 25.1, 0.43, 5.5], "200 to 300": [18.1, 0.454, 22.6, 0.46, 15.3], "300 to 400": [15.8, 0.39, 15.2, 0.46, 18.3], "400 to 500": [14.5, 0.336, 10.5, 0.43, 20.6], "500 to 600": [11.6, 0.306, 6.4, 0.37, 18.7], "600 to 700": [7.7, 0.264, 3.0, 0.29, 11.9], "700 to 800": [4.4, 0.341, 1.7, 0.29, 3.2], "800 to 900": [4.5, 0.377, 1.5, 0.23, 4.3], "900 to 1000": [2.0, 0.28, 0.4, 0.12, 1.2], "1000 to 1100": [0.1, 0.038, 0.0, 0.05, 0.0]}}, "dielectric_response": {"method": "Perturbation theory in r²SCAN+rVV10 by our DFT code, on a shifted 2×2×2 mesh, with the ions' part from the harmonic modes at Γ. One soft mode can dominate that part in a cell, so these are medians over every cell.", "known_error": "These weren't themselves checked against measurements. In 356 oxide cells both constants were a median 2% above those of a method in VASP, whose static constant erred by about 25% against measured oxides. That one was 1.6 to 1.8 times too high for five of nine films with much La or Zr, and only 0.4 to 0.6 of the four highest measured constants, those of Nb₂O₅, SrTa₂O₆, LaLuO₃ and a bismuth borate.", "electronic_dielectric_constant": 5.42, "static_dielectric_constant": 31.5, "mean_born_charges_e": {"Nb": 6.43, "O": -2.71, "Ti": 5.42}}, "notes_on_the_results": {"remarks": ["One melt gave no relaxation. The relaxation stalled."]}, "run_times": ["r²SCAN+rVV10 relaxation, perturbation theory with a field and Allen–Feldman sums in our DFT code, 5 runs (96 to 103 atoms): 397 to 633 s each on 16 vCPUs (AMD EPYC)."]}